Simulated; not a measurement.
{"series": "Pb through openings in monolayer h-BN", "what_changes": "the opening", "about": "These values are gathered from the members' own records, and the series may have further members that aren't given here. A pair of members is compared in the methods that have both. The methods disagree on it if two put it in opposite orders, each by more than any stated margin, and it's otherwise too close to tell if one is within that margin. Signs are counted likewise. A percentage is null where the mean size is within the margin. Agreement between methods doesn't show that they're right.", "quantities": [{"quantity": "the barrier for one neutral atom to pass through, from where it lands on the upper face (0 where it falls into the opening; a low one can hide a deep trap, as it leaves out the energy to get away), in eV", "methods_and_checks": ["Plane-wave PAW DFT in our DFT code, on a neutral, free-standing sheet. r²SCAN+rVV10 (in TaS₂ and NbS₂, rev-vdW-DF2) relaxed the minima and paths, which the learned potential PET-MAD-S 1.6 proposed, and the other functionals are single points at its structures. The barriers are unchecked, as we found no measured one for a metal's passage through a known opening. Against related measurements, mostly on supported sheets or bulk crystals, r²SCAN+rVV10 missed two of our marks. Taking a top under the free atom's energy plus 0.3 eV as passable, it gave 4 of 5 reported outcomes (3 of them inferred with DFT's help), but not the only one that was blocked, Au at bilayer silica. For K on graphene it gave a binding 46% (0.46 eV) stronger, and a height just over 7% lower, than those on graphite, against marks of 25% and 7%. It met our marks on 6 bond lengths in graphene's holes (1.2% off on average; 4 are EXAFS fits of N-doped carbon powders) and on adatoms' sites and magnetism (5 of 6 right, but not Co's site). The search can miss a lower path or minimum. A second one, with other random starts and twice the effort, moved 5 of 58 random cases' barriers by over 0.1 eV: one down by 0.4 eV (53%), and four up by 8 to 14%. Another learned potential led DFT to a barrier over 0.1 eV lower in 2 of 27 (by 4 to 5%), and to such a deeper minimum in 1 of 28 (by 7% of its binding). Cells about twice as large moved 10 barriers by 0.05 eV on average (1.5% of their mean, but 45% of the smallest), and their binding energies by up to 7%, though the cases that depend most on the k-mesh weren't among them. In 4 cases VASP, on the same structures, differed by up to 0.02 eV in the barrier (at most 8%) and up to 0.13 eV in the binding energy (29% of that one)."], "members": [{"member": "a 21.8° tilt boundary of pentagons and heptagons, with B–B bonds", "note": "In r²SCAN+rVV10 the cell's moment is 2 μB at the upper landing and 0 at the top, so the barrier assumes that the spin changes freely on the way.", "r²SCAN+rVV10": 7.37, "HSE06+rVV10": 7.47, "rev-vdW-DF2": 6.93, "RPBE": 6.73}, {"member": "a 21.8° tilt boundary of pentagons and heptagons, with N–N bonds", "r²SCAN+rVV10": 5.27, "HSE06+rVV10": 5.32, "rev-vdW-DF2": 5.15, "RPBE": 5.05}, {"member": "no defect", "note": "In r²SCAN+rVV10 the cell's moment is 2 μB at the upper landing and 0 at the top, so the barrier assumes that the spin changes freely on the way.", "r²SCAN+rVV10": 10.75, "HSE06+rVV10": 10.95, "rev-vdW-DF2": 10.08, "RPBE": 9.82}, {"member": "a single B vacancy", "note": "In r²SCAN+rVV10 the opening holds the atom 5.8 eV more tightly than the perfect sheet does, so getting away costs more than passing.", "r²SCAN+rVV10": 4.7, "HSE06+rVV10": 4.47, "rev-vdW-DF2": 4.57, "RPBE": 4.47}, {"member": "a single B vacancy whose 3 rim atoms are replaced by O", "note": "In r²SCAN+rVV10 the cell's moment is 2 μB at the upper landing and 0 at the top, so the barrier assumes that the spin changes freely on the way.", "r²SCAN+rVV10": 5.98, "HSE06+rVV10": 6.17, "rev-vdW-DF2": 5.57, "RPBE": 5.45}, {"member": "a single N vacancy", "r²SCAN+rVV10": 6.52, "HSE06+rVV10": 6.54, "rev-vdW-DF2": 6.38, "RPBE": 6.41}, {"member": "a divacancy", "note": "In r²SCAN+rVV10 the opening holds the atom 5.6 eV more tightly than the perfect sheet does, so getting away costs more than passing.", "r²SCAN+rVV10": 2.42, "HSE06+rVV10": 2.27, "rev-vdW-DF2": 2.52, "RPBE": 2.74}, {"member": "a four-atom hole (one B and its three neighbours)", "note": "In r²SCAN+rVV10 the cell's moment is 2 μB at the upper landing and 0 at the top, so the barrier assumes that the spin changes freely on the way. The highest band stopped early, with forces of up to 0.08 eV/Å, though its top had settled.", "r²SCAN+rVV10": 3.06, "HSE06+rVV10": 2.86, "rev-vdW-DF2": 3.07, "RPBE": 3.53}, {"member": "a four-atom hole (one N and its three neighbours)", "note": "In r²SCAN+rVV10 the opening holds the atom 5.8 eV more tightly than the perfect sheet does, so getting away costs more than passing.", "r²SCAN+rVV10": 0.07, "HSE06+rVV10": 0.06, "rev-vdW-DF2": 0.12, "RPBE": 0.17}, {"member": "a four-atom hole (one N and its three neighbours) whose 6 rim atoms are replaced by O", "note": "In r²SCAN+rVV10 the cell's moment is 2 μB at the upper landing and 0 at the top, so the barrier assumes that the spin changes freely on the way.", "r²SCAN+rVV10": 1.18, "HSE06+rVV10": 1.17, "rev-vdW-DF2": 1.07, "RPBE": 1.6}, {"member": "a four-atom hole (one N and its three neighbours) whose 6 rim atoms each carry one H", "note": "In r²SCAN+rVV10 the cell's moment is 2 μB at the upper landing and 0 at the top, so the barrier assumes that the spin changes freely on the way.", "r²SCAN+rVV10": 1.97, "HSE06+rVV10": 1.94, "rev-vdW-DF2": 1.79, "RPBE": 2.19}, {"member": "a six-atom hole (one ring)", "note": "A negative barrier means that those single points put the top's structure under the landing's, so that they show no barrier at that structure. In r²SCAN+rVV10 the opening holds the atom 4.6 eV more tightly than the perfect sheet does, so getting away costs more than passing.", "r²SCAN+rVV10": 0.03, "HSE06+rVV10": -0.01, "rev-vdW-DF2": 0.06, "RPBE": 0.09}, {"member": "a six-atom hole (one ring) whose 6 rim atoms each carry one H", "note": "In r²SCAN+rVV10 the cell's moment is 2 μB at the upper landing and 0 at the top, so the barrier assumes that the spin changes freely on the way.", "r²SCAN+rVV10": 1.32, "HSE06+rVV10": 1.34, "rev-vdW-DF2": 1.09, "RPBE": 1.29}], "agreement": {"margin": 0.1, "all methods": {"on_each_member's_sign": {"agree": 11, "disagree": 0, "too_close_to_tell": 2}, "on_each_pair's_order": {"agree": 76, "disagree": 1, "too_close_to_tell": 1}}, "HSE06+rVV10 against r²SCAN+rVV10": {"on_each_member's_sign": {"agree": 11, "disagree": 0, "too_close_to_tell": 2}, "on_each_pair's_order": {"agree": 77, "disagree": 0, "too_close_to_tell": 1}, "mean_difference": -0.00692, "mean_absolute_difference_as_percent_of_the_mean_size": 2.5, "mean_absolute_difference_in_changes_between_members_as_percent_of_their_mean_size": 4.1}, "rev-vdW-DF2 against r²SCAN+rVV10": {"on_each_member's_sign": {"agree": 11, "disagree": 0, "too_close_to_tell": 2}, "on_each_pair's_order": {"agree": 76, "disagree": 0, "too_close_to_tell": 2}, "mean_difference": -0.172, "mean_absolute_difference_as_percent_of_the_mean_size": 5.2, "mean_absolute_difference_in_changes_between_members_as_percent_of_their_mean_size": 6.7}, "RPBE against r²SCAN+rVV10": {"on_each_member's_sign": {"agree": 11, "disagree": 0, "too_close_to_tell": 2}, "on_each_pair's_order": {"agree": 76, "disagree": 1, "too_close_to_tell": 1}, "mean_difference": -0.0846, "mean_absolute_difference_as_percent_of_the_mean_size": 8.5, "mean_absolute_difference_in_changes_between_members_as_percent_of_their_mean_size": 13.3}}}, {"quantity": "the atom's binding energy in the deepest minimum that was found at the opening with the sheet's atoms in their places, from the free atom (positive where it binds), in eV", "methods_and_checks": ["Plane-wave PAW DFT in our DFT code, on a neutral, free-standing sheet. r²SCAN+rVV10 (in TaS₂ and NbS₂, rev-vdW-DF2) relaxed the minima and paths, which the learned potential PET-MAD-S 1.6 proposed, and the other functionals are single points at its structures. The barriers are unchecked, as we found no measured one for a metal's passage through a known opening. Against related measurements, mostly on supported sheets or bulk crystals, r²SCAN+rVV10 missed two of our marks. Taking a top under the free atom's energy plus 0.3 eV as passable, it gave 4 of 5 reported outcomes (3 of them inferred with DFT's help), but not the only one that was blocked, Au at bilayer silica. For K on graphene it gave a binding 46% (0.46 eV) stronger, and a height just over 7% lower, than those on graphite, against marks of 25% and 7%. It met our marks on 6 bond lengths in graphene's holes (1.2% off on average; 4 are EXAFS fits of N-doped carbon powders) and on adatoms' sites and magnetism (5 of 6 right, but not Co's site). The search can miss a lower path or minimum. A second one, with other random starts and twice the effort, moved 5 of 58 random cases' barriers by over 0.1 eV: one down by 0.4 eV (53%), and four up by 8 to 14%. Another learned potential led DFT to a barrier over 0.1 eV lower in 2 of 27 (by 4 to 5%), and to such a deeper minimum in 1 of 28 (by 7% of its binding). Cells about twice as large moved 10 barriers by 0.05 eV on average (1.5% of their mean, but 45% of the smallest), and their binding energies by up to 7%, though the cases that depend most on the k-mesh weren't among them. In 4 cases VASP, on the same structures, differed by up to 0.02 eV in the barrier (at most 8%) and up to 0.13 eV in the binding energy (29% of that one)."], "members": [{"member": "a 21.8° tilt boundary of pentagons and heptagons, with B–B bonds", "r²SCAN+rVV10": 0.67, "HSE06+rVV10": 0.63, "rev-vdW-DF2": 0.67, "RPBE": 0.19}, {"member": "a 21.8° tilt boundary of pentagons and heptagons, with N–N bonds", "r²SCAN+rVV10": 1.31, "HSE06+rVV10": 1.08, "rev-vdW-DF2": 1.4, "RPBE": 1.08}, {"member": "no defect", "r²SCAN+rVV10": 0.53, "HSE06+rVV10": 0.51, "rev-vdW-DF2": 0.49, "RPBE": 0.02}, {"member": "a single B vacancy", "r²SCAN+rVV10": 6.3, "HSE06+rVV10": 6.42, "rev-vdW-DF2": 6.54, "RPBE": 5.79}, {"member": "a single B vacancy whose 3 rim atoms are replaced by O", "r²SCAN+rVV10": 0.64, "HSE06+rVV10": 0.58, "rev-vdW-DF2": 0.56, "RPBE": 0.02}, {"member": "a single N vacancy", "r²SCAN+rVV10": 2.18, "HSE06+rVV10": 2.32, "rev-vdW-DF2": 2.14, "RPBE": 1.48}, {"member": "a divacancy", "r²SCAN+rVV10": 6.11, "HSE06+rVV10": 6.33, "rev-vdW-DF2": 6.08, "RPBE": 5.32}, {"member": "a four-atom hole (one B and its three neighbours)", "note": "The highest band stopped early, with forces of up to 0.08 eV/Å, though its top had settled.", "r²SCAN+rVV10": 1.02, "HSE06+rVV10": 0.96, "rev-vdW-DF2": 1.03, "RPBE": 0.46}, {"member": "a four-atom hole (one N and its three neighbours)", "r²SCAN+rVV10": 6.29, "HSE06+rVV10": 6.23, "rev-vdW-DF2": 5.0, "RPBE": 4.0}, {"member": "a four-atom hole (one N and its three neighbours) whose 6 rim atoms are replaced by O", "r²SCAN+rVV10": 0.58, "HSE06+rVV10": 0.53, "rev-vdW-DF2": 0.52, "RPBE": 0.06}, {"member": "a four-atom hole (one N and its three neighbours) whose 6 rim atoms each carry one H", "r²SCAN+rVV10": 0.67, "HSE06+rVV10": 0.62, "rev-vdW-DF2": 0.62, "RPBE": 0.18}, {"member": "a six-atom hole (one ring)", "r²SCAN+rVV10": 5.11, "HSE06+rVV10": 5.18, "rev-vdW-DF2": 5.19, "RPBE": 4.52}, {"member": "a six-atom hole (one ring) whose 6 rim atoms each carry one H", "r²SCAN+rVV10": 0.64, "HSE06+rVV10": 0.6, "rev-vdW-DF2": 0.6, "RPBE": 0.14}], "agreement": {"margin": 0.1, "all methods": {"on_each_member's_sign": {"agree": 10, "disagree": 0, "too_close_to_tell": 3}, "on_each_pair's_order": {"agree": 61, "disagree": 2, "too_close_to_tell": 15}}, "HSE06+rVV10 against r²SCAN+rVV10": {"on_each_member's_sign": {"agree": 13, "disagree": 0}, "on_each_pair's_order": {"agree": 62, "disagree": 0, "too_close_to_tell": 16}, "mean_difference": -0.00462, "mean_absolute_difference_as_percent_of_the_mean_size": 3.6, "mean_absolute_difference_in_changes_between_members_as_percent_of_their_mean_size": 4.8}, "rev-vdW-DF2 against r²SCAN+rVV10": {"on_each_member's_sign": {"agree": 13, "disagree": 0}, "on_each_pair's_order": {"agree": 63, "disagree": 2, "too_close_to_tell": 13}, "mean_difference": -0.0931, "mean_absolute_difference_as_percent_of_the_mean_size": 6.4, "mean_absolute_difference_in_changes_between_members_as_percent_of_their_mean_size": 10.6}, "RPBE against r²SCAN+rVV10": {"on_each_member's_sign": {"agree": 10, "disagree": 0, "too_close_to_tell": 3}, "on_each_pair's_order": {"agree": 63, "disagree": 2, "too_close_to_tell": 13}, "mean_difference": -0.676, "mean_absolute_difference_as_percent_of_the_mean_size": 27.4, "mean_absolute_difference_in_changes_between_members_as_percent_of_their_mean_size": 15.0}}}]}